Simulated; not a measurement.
{"formula": "Ba5Fe4S11", "space_group": "Pmn2_1", "property": "effective masses", "method": {"name": "r²SCAN+rVV10 without spin–orbit coupling or phonons, as the bare bands' conductivity masses, averaged over each edge's carriers at 300 K", "program": "The DFT code and BoltzTraP2 26.3.1", "known_error": "We have no test on magnets or on bands as narrow as its electrons', whose masses depend strongly on the functional, and whose real carriers often hop as small polarons."}, "notes": ["A carrier's mass is the harmonic mean over directions.", "The distance to the next band is the least at one k-point, among the states within 0.1 eV of the edge.", "The moments are held in their order, which a real crystal may have lost at 300 K. Another order, even of nearly the same energy, can halve or double a heavy mass.", "Values are capped at 50 mₑ. A heavier mass is only rough, and the interpolation's noise can make it far too light.", "The remaining notes are on the crystal's structure and ground state.", "Without a U, the gap in r²SCAN+rVV10 of a compound with moments on an open d shell can be several times too narrow.", "r²SCAN+rVV10 can choose the wrong magnetic order, or give one to a crystal that really has none."], "caution": "Some of these results are doubtful; see the notes after them.", "structure": {"cell": {"a": 16.023, "b": 7.24, "c": 8.852}, "sites": [["Ba", "2a", 0, 0.0283, 0], ["Ba", "4b", 0.1729, 0.5253, 0.241], ["Ba", "4b", 0.196, 0.9792, 0.6231], ["Fe", "2a", 0, 0.0448, 0.3853], ["Fe", "2a", 0, 0.385, 0.546], ["Fe", "4b", 0.117, 0.523, 0.8508], ["S", "2a", 0, 0.0892, 0.6383], ["S", "2a", 0, 0.3389, 0.2976], ["S", "2a", 0, 0.5817, 0.9752], ["S", "4b", 0.1174, 0.9345, 0.2904], ["S", "4b", 0.1184, 0.5402, 0.5957], ["S", "4b", 0.1726, 0.2555, 0.9292], ["S", "4b", 0.2023, 0.7473, 0.9232]], "relaxed_in": "r²SCAN+rVV10", "starting_structure": "a measured one from the Crystallography Open Database"}, "values": {"electron_mass_mₑ": 11, "electron_masses_by_direction_mₑ": {"along c": 3.7, "along a": "over 50", "along b": "over 50"}, "electron_density_of_states_mass_mₑ": 7.1, "effective_density_of_conduction_states_at_300_K_per_cm3": 4.7e+20, "distance_to_the_next_conduction_band_of_its_spin_eV": 0.0, "hole_mass_mₑ": 2.0, "hole_masses_by_direction_mₑ": {"along b": 1.1, "along a": 2.4, "along c": 6.1}, "hole_density_of_states_mass_mₑ": 2.1, "effective_density_of_valence_states_at_300_K_per_cm3": 7.5e+19, "distance_to_the_next_valence_band_of_its_spin_eV": 0.0}, "ground_state": {"method": "r²SCAN+rVV10", "program": "dft", "energy_above_hull_meV_per_atom": 0, "magnetic_order": "antiferromagnetic"}, "notes_on_the_results": {"notes": ["Electrons: 3.74 mₑ along c, 120 along a and 530 along b, with a harmonic mean of 10.8. Their density-of-states mass, with all bands and valleys, is 7.06 mₑ. At the edge's own wavevector, the next band of its spin lies 0.02 eV higher. Among the states within 0.1 eV of the edge, that vertical distance falls to zero.", "The gap of these bands, 1.01 eV, is well under HSE06's, 2.05, but HSE06 can overstate the gaps of such compounds, so either may be the nearer.", "The magnetic cell is twice as large as the crystal's primitive cell. That folds the bands, so the next band can be the same one, brought from another wavevector.", "The remaining notes are on the crystal's structure and ground state.", "A non-collinear magnetic order, of which none was calculated, is likely to be lower.", "In its magnetic order, a distortion shifts atoms by up to 0.03 Å, which is averaged out in the structure that is given."]}, "run_times": {"this_property": ["r²SCAN+rVV10 single point with band energies, 11 runs (80 atoms, 24 k-points, spin-polarised): from 2.2 min (bands at 1 k-point) to 17 min (bands at 102 k-points) on 16 vCPUs (AMD EPYC), summing to 2.3 h.", "BoltzTraP2, band interpolation and Boltzmann transport (80 atoms, 58 bands, 282 irreducible k-points): 10 s on 4 vCPUs (AMD EPYC).", "Together these used 36 vCPU-hours."]}}